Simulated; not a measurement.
{"formula": "ZrTiMn2", "space_group": "P4/mmm", "property": "magnetic moments under pressure", "method": {"name": "r²SCAN, from cells of slightly less and more volume with the shape and atoms relaxed, at 0 K", "program": "dft", "known_error": "In our tests of r²SCAN on three strongly magnetic metals, the net moment's fall with pressure was within 12% of the measured one in two of them, but three times too small in YFe₂, and in 29 crystals whose d ln m/d ln V was 1 or more, another meta-GGA found no magnetic order in half, and typically differed by a factor of two in the rest."}, "notes": ["r²SCAN can give V, Cr or Mn moments that are too large, or that the real metal lacks, and may then make it far too soft. In one test, on ten metals in which a third or more of the atoms were of those elements and had at least 1 μB, three bulk moduli were 24 to 43% below the measured ones, and the rest within 18%.", "The remaining notes are on the crystal's structure and ground state.", "r²SCAN can give a metal moments that are too large, or that the real one lacks, and can choose the wrong order.", "r²SCAN's large moments on Mn made several metals' volumes over 5% too large in our tests."], "structure": {"cell": {"a": 3.197, "c": 6.599}, "sites": [["Zr", "1a", 0, 0, 0], ["Ti", "1b", 0, 0, 0.5], ["Mn", "2h", 0.5, 0.5, 0.2827]], "relaxed_in": "r²SCAN", "starting_structure": "a calculated one from the Alexandria database"}, "values": {"log_moment_slope_with_log_volume": 1.03, "hydrostatic_bulk_modulus_GPa": 74.8}, "ground_state": {"method": "r²SCAN", "program": "dft", "energy_above_hull_meV_per_atom": 66, "magnetic_order": "ferrimagnetic"}, "notes_on_the_results": {"notes": ["With 2% less and more volume (steps of 0.02 in ln V), and the shape and atoms relaxed, in the same magnetic order, the pressure changes by +1.57 and −1.43 GPa, which is a bulk modulus of 74.8 GPa. Each 1% of volume changes a by 0.36% and c by 0.27%.", "The integral of the spin density's size, which is 2.33 μB per atom, changes by −2.13% when squeezed and by +1.98% when stretched, so d ln m/d ln V is 1.03. The net moment changes by −0.135 and +0.153 μB per formula unit."]}, "run_times": {"this_property": ["r²SCAN relaxation in a fixed cell, 7 runs (4 atoms, 3,150 k-points, spin-polarised): from 6 s (1 step) to 45 s (2 steps) on 16 vCPUs, summing to 2.6 min."]}}